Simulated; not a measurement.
{"formula": "K2CdBiH", "space_group": "P2_1/m", "property": "spin–orbit splittings at the band edges", "method": {"name": "r²SCAN with spin–orbit coupling", "program": "dft", "known_error": "In our tests on 11 semiconductors with no atom heavier than tellurium, r²SCAN's split-off energies were typically 5% under the measured ones (in Carrier and Wei, arXiv:cond-mat/0403409), while its gaps are usually too narrow, and its spin splittings have had only one test against measurement (Sakano et al., arXiv:1205.3005)."}, "notes": ["The bands, and so the gap, were made self-consistent with spin–orbit coupling, with no atom moved.", "The crystal has an inversion, which with time reversal keeps every level twofold, so no band's spins are split.", "Coordinates of k are in the reciprocal axes of the conventional cell.", "The remaining notes are on the crystal's structure and ground state.", "The ground state's two gaps alone don't show whether spin–orbit coupling has inverted the bands.", "Without spin–orbit coupling, the gap in r²SCAN+rVV10 of a compound of Pb, Bi or Po can be far wider than the real one, as it is in PbTe and Bi₂Te₃.", "With spin–orbit coupling a gap in r²SCAN+rVV10 is usually too narrow, unless the bands are inverted, so it needn't be nearer the real one than the gap without."], "caution": "Some of these results are doubtful; see the notes after them.", "structure": {"cell": {"a": 7.487, "b": 4.887, "c": 8.422, "beta": 108.21}, "sites": [["K", "2e", 0.1289, 0.25, 0.3679], ["K", "2e", 0.2479, 0.25, 0.9508], ["Cd", "2e", 0.5839, 0.25, 0.6814], ["Bi", "2e", 0.6392, 0.25, 0.3265], ["H", "2e", 0.8339, 0.25, 0.8368]], "relaxed_in": "r²SCAN+rVV10", "starting_structure": "a calculated one from the Alexandria database"}, "values": {"r²SCAN_gap_without_the_coupling_eV": 0.91, "r²SCAN_gap_with_the_coupling_eV": 0.62, "valence_top_at": "near k = (0.26, 0, 0.29)", "conduction_bottom_at": "zone-boundary point k = (0.5, 0, 0)", "valence_spin_splitting_meV": 0, "valence_spin_splitting_coefficient_α_eV_Å": 0, "conduction_spin_splitting_meV": 0, "conduction_spin_splitting_coefficient_α_eV_Å": 0}, "ground_state": {"method": "r²SCAN+rVV10", "program": "dft", "energy_above_hull_meV_per_atom": 7, "magnetic_order": "none"}, "notes_on_the_results": {"notes": ["In so narrow a gap the coupling may have inverted the bands, which this calculation doesn't check.", "Without the coupling, neither edge is a threefold level that lies clear of the other bands, so no split-off energy is given.", "The remaining notes are on the crystal's structure and ground state.", "The crystal's relaxation moved far from the starting structure."]}, "run_times": {"this_property": ["r²SCAN single point, 2 runs (10 atoms): 11 s (36 k-points) and 19 s (140 k-points) on 4 vCPUs (Intel Xeon).", "r²SCAN single point with band energies (10 atoms, 80 k-points, bands at 147 k-points): 17 s on 16 vCPUs (Intel Xeon).", "r²SCAN single point with band energies, 3 runs (10 atoms, 80 k-points): from 20 s (bands at 38 k-points) to 24 s (bands at 20 k-points) on 4 vCPUs (Intel Xeon), summing to 65 s.", "r²SCAN+SOC single point with band energies (10 atoms, 54 k-points, with a search for the band edges over many further k-points): 15 s on 16 vCPUs (AMD EPYC).", "Together these used 15 vCPU-minutes."]}}